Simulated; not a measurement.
{"formula": "BaFe(AsO4)2", "space_group": "C2/m", "property": "electronic permittivity and Born charges", "method": {"name": "HSE06 perturbation theory, with the ions held, on the structure from r²SCAN+U (U = 2.5 eV on Fe), in its magnetic order and averaged over that order's domains", "program": "dft", "known_error": "In our tests of HSE06 on 15 magnetic insulators, beside four in which it gave no value or didn't finish, the electronic permittivity was typically 6% from the measured one, and no crystal's mean error was much over 10%, except in two compounds of Eu, whose values were 20 and 51% too high."}, "notes": ["The indices and the reflectance, at normal incidence, hold well below the gap and above the vibrations, and the polarisability is by Clausius and Mossotti's relation. A single permittivity is a mean over directions, and the single index and the reflectance follow from the mean electronic permittivity. The principal indices are listed lowest first, and the birefringence is their spread.", "Tensors have x along a and y in the plane of a and b, and a Born tensor is that of the atom at its site's listed position, with a row for each direction of the field. An element's sites are numbered in the structure's order.", "The structure's stability wasn't tested in HSE06.", "The remaining notes are on the crystal's structure and ground state.", "In our tests on oxides, the gap in r²SCAN with a U missed measured ones by 0.5 eV on average, and was about as often too wide as too narrow.", "r²SCAN+U can choose the wrong magnetic order, or give one to a crystal that really has none."], "caution": "Some of these results are doubtful; see the notes after them.", "structure": {"cell": {"a": 7.966, "b": 5.458, "c": 7.868, "beta": 96.43}, "sites": [["Ba", "2a", 0, 0, 0], ["Fe", "2c", 0, 0, 0.5], ["As", "4i", 0.3781, 0, 0.7026], ["O", "4i", 0.2302, 0, 0.5268], ["O", "4i", 0.3148, 0, 0.8967], ["O", "8j", 0.0009, 0.247, 0.3134]], "relaxed_in": "r²SCAN+U (U = 2.5 eV on Fe)", "starting_structure": "a calculated one, made by putting other elements into a structure from the Materials Project or the Crystallography Open Database and relaxing it with the learned potential PET-OMat"}, "values": {"electronic_permittivity": 4.13, "refractive_index": 2.03, "principal_refractive_indices": [1.916, 2.014, 2.158], "birefringence": 0.242, "reflectance_below_the_gap": 0.116, "electronic_polarisability_Å3_per_formula_unit": 20.7, "electronic_permittivity_tensor": [[4.64, 0, 0.12], [0, 4.06, 0], [0.12, 0, 3.69]], "born_charges_e": [{"site": "Ba", "mean": 2.86, "tensor": [[2.45, 0, 0.12], [0, 2.42, 0], [-0.63, 0, 3.71]]}, {"site": "Fe", "mean": 4.2, "tensor": [[4.84, 0, -1.47], [0, 4.64, 0], [0.76, 0, 3.11]]}, {"site": "As", "mean": 4.31, "tensor": [[4.76, 0, 1.85], [0, 4.74, 0], [-0.38, 0, 3.42]]}, {"site": "O1", "mean": -1.96, "tensor": [[-3.7, 0, -1.77], [0, -0.89, 0], [-0.88, 0, -1.28]]}, {"site": "O2", "mean": -1.82, "tensor": [[-1.77, 0, 0.02], [0, -1.53, 0], [0.58, 0, -2.15]]}, {"site": "O3", "mean": -2.03, "tensor": [[-1.47, -0.89, 0.29], [-0.81, -2.92, 0.63], [0.3, 0.51, -1.7]]}]}, "ground_state": {"method": "r²SCAN+U", "program": "dft", "energy_above_hull_meV_per_atom": 65, "magnetic_order": "antiferromagnetic"}, "notes_on_the_results": {"notes": ["Where the gap without exact exchange is narrow or closed, as it is here, HSE06's electronic permittivity can be far off."]}, "run_times": {"this_property": ["HSE06 single point (24 atoms, 30 k-points, spin-polarised): 13 min on 16 vCPUs (AMD EPYC).", "HSE06 DFPT permittivity and Born charges with their ground state (24 atoms, 30 k-points, further k-points of its own for the field's response, spin-polarised): 9.8 min on 32 vCPUs (AMD EPYC).", "Together these used 8.8 vCPU-hours."]}}